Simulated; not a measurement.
{"material": "amorphous Ti₀.₆Si₀.₄O₁.₇₁N₀.₁₉ on 4H-SiC", "family": "amorphous insulators on GaN and silicon carbide", "design": {"channel": "4H-SiC", "host": "Ti", "guest": "Si", "share": 0.4, "nitrogen": 0.1}, "what": "one periodic stack of amorphous Ti₀.₆Si₀.₄O₁.₇₁N₀.₁₉ and 4H-SiC(0001), with two interfaces", "formula": "Ti21C120H24N8O70Si134", "method": "Quenched from the melt with the learned potential PET-MAD, and partly relaxed in r²SCAN with the channel's inner planes held. The barriers use this stack's line-up, HSE06 edges for the channel, and dielectric-dependent PBE0 edges for the vibrating glass. The channel is two mirrored halves, whose backs are capped with hydrogen and face each other across a gap.", "check_against_measurements": {"summary": "Barriers for holes were compared with 18 photoemission values from three groups, mostly of simple oxides on GaN. A change of insulator within one group's values was 0.63 eV off, against 1.03 eV for predicting no change, but among the metal oxides alone it was hardly better than predicting no change. Barriers for electrons failed the same check (1.6 eV off, no better than no change), and oxynitrides, the interface's own dipole and the other properties are unchecked.", "properties": {"barrier for holes": {"bar": "missed, with an error in a change of 0.63 eV, where 0.5 was allowed and predicting no change gives 1.03", "least_change_taken_as_resolved": "0.65 eV"}}, "failed": {"barrier for electrons": "an error in a change of 1.63 eV, against a bar of 0.50 and 1.60 for predicting no change"}}, "known_limit": "Against 12 measured cases on GaN and SiC, ten of this method's conduction edges were within about 0.8 eV, as often high as low. MgO's was about 3 eV too low, and that of an oxide of Al and Ti 1.5 eV too high. So a change in the barrier for electrons between insulators was no better than predicting none.", "caveats": ["By our own rule, a cell is partly crystallised if its cations' strongest Bragg peak is over half a perfect crystal's. Glassy ones have 0.15 to 0.4 of it, and some lie between.", "The hybrid's gaps of these glasses can miss those of real films by about 2 eV either way. Silica's is 9.9 eV against a measured 8.9 (Afanas'ev and Stesmans, 2000), and MgO's barriers on GaN are 2.3 eV for holes and 0.1 for electrons, against a measured 1.2 and 2.8 (Supardan and colleagues, 2019)."], "quench_ps": 13.8, "partly_crystallised": false, "strongest_bragg_peak_of_the_cations": 0.213, "barriers_ev": {"electrons": 0.163, "holes": 1.939}, "r2scan_gap_at_one_k_point_ev": 1.107, "largest_force_left_ev_angstrom": 0.079, "structure_from_learned_potential": {"lattice_angstrom": [[9.228, 5.328, 0.0], [-9.228, 5.328, 0.0], [0.0, 0.0, 44.793]], "sites_fractional": [["Si", 0.9995, 0.501, 0.6128], ["Si", 0.1669, 0.8373, 0.6124], ["Si", 0.9952, 0.004, 0.6118], ["Si", 0.1621, 0.3337, 0.6113], ["Si", 0.3293, 0.6651, 0.6121], ["Si", 0.3285, 0.1673, 0.6114], ["Si", 0.495, 0.4964, 0.6124], ["Si", 0.6646, 0.8348, 0.6121], ["Si", 0.4957, 0.0019, 0.6134], ["Si", 0.6607, 0.3332, 0.6132], ["Si", 0.8346, 0.6714, 0.6126], ["Si", 0.8268, 0.1662, 0.6117], ["C", 0.1641, 0.6685, 0.598], ["C", 0.3317, 0.0022, 0.5978], ["C", 0.1631, 0.1678, 0.5975], ["C", 0.331, 0.5001, 0.5975], ["C", 0.4965, 0.8338, 0.5993], ["C", 0.4964, 0.3323, 0.5975], ["C", 0.6642, 0.6666, 0.599], ["C", 0.8289, 0.0009, 0.5972], ["C", 0.6623, 0.1674, 0.5981], ["C", 0.8317, 0.5013, 0.5997], ["C", 0.9996, 0.8375, 0.5983], ["C", 0.9947, 0.3329, 0.5978], ["Si", 0.1661, 0.667, 0.5559], ["Si", 0.3334, 0.0005, 0.5558], ["Si", 0.1661, 0.1669, 0.5555], ["Si", 0.3331, 0.5, 0.5557], ["Si", 0.4993, 0.8335, 0.5563], ["Si", 0.4993, 0.3329, 0.5557], ["Si", 0.6662, 0.6665, 0.5562], ["Si", 0.8326, 0.0003, 0.5555], ["Si", 0.6657, 0.1667, 0.556], ["Si", 0.8331, 0.5001, 0.5565], ["Si", 0.0001, 0.8342, 0.556], ["Si", 0.9988, 0.3332, 0.5557], ["C", 0.1667, 0.5, 0.5416], ["C", 0.3333, 0.8333, 0.5416], ["C", 0.1667, 1.0, 0.5416], ["C", 0.3333, 0.3333, 0.5416], ["C", 0.5, 0.6667, 0.5416], ["C", 0.5, 0.1667, 0.5416], ["C", 0.6667, 0.5, 0.5416], ["C", 0.8333, 0.8333, 0.5416], ["C", 0.6667, 1.0, 0.5416], ["C", 0.8333, 0.3333, 0.5416], ["C", 0.0, 0.6667, 0.5416], ["C", 0.0, 0.1667, 0.5416], ["Si", 0.1667, 0.5, 0.4994], ["Si", 0.3333, 0.8333, 0.4994], ["Si", 0.1667, 1.0, 0.4994], ["Si", 0.3333, 0.3333, 0.4994], ["Si", 0.5, 0.6667, 0.4994], ["Si", 0.5, 0.1667, 0.4994], ["Si", 0.6667, 0.5, 0.4994], ["Si", 0.8333, 0.8333, 0.4994], ["Si", 0.6667, 1.0, 0.4994], ["Si", 0.8333, 0.3333, 0.4994], ["Si", 0.0, 0.6667, 0.4994], ["Si", 0.0, 0.1667, 0.4994], ["C", 0.1667, 0.6667, 0.4853], ["C", 0.3333, 0.0, 0.4853], ["C", 0.1667, 0.1667, 0.4853], ["C", 0.3333, 0.5, 0.4853], ["C", 0.5, 0.8333, 0.4853], ["C", 0.5, 0.3333, 0.4853], ["C", 0.6667, 0.6667, 0.4853], ["C", 0.8333, 0.0, 0.4853], ["C", 0.6667, 0.1667, 0.4853], ["C", 0.8333, 0.5, 0.4853], ["C", 0.0, 0.8333, 0.4853], ["C", 0.0, 0.3333, 0.4853], ["Si", 0.1667, 0.6667, 0.4431], ["Si", 0.3333, 0.0, 0.4431], ["Si", 0.1667, 0.1667, 0.4431], ["Si", 0.3333, 0.5, 0.4431], ["Si", 0.5, 0.8333, 0.4431], ["Si", 0.5, 0.3333, 0.4431], ["Si", 0.6667, 0.6667, 0.4431], ["Si", 0.8333, 0.0, 0.4431], ["Si", 0.6667, 0.1667, 0.4431], ["Si", 0.8333, 0.5, 0.4431], ["Si", 0.0, 0.8333, 0.4431], ["Si", 0.0, 0.3333, 0.4431], ["C", 1.0, 0.5, 0.4292], ["C", 0.1667, 0.8333, 0.4292], ["C", 0.0, 0.0, 0.4292], ["C", 0.1667, 0.3333, 0.4292], ["C", 0.3333, 0.6667, 0.4292], ["C", 0.3333, 0.1667, 0.4292], ["C", 0.5, 0.5, 0.4292], ["C", 0.6667, 0.8333, 0.4292], ["C", 0.5, 1.0, 0.4292], ["C", 0.6667, 0.3333, 0.4292], ["C", 0.8333, 0.6667, 0.4292], ["C", 0.8333, 0.1667, 0.4292], ["Si", 1.0, 0.5, 0.387], ["Si", 0.1667, 0.8333, 0.387], ["Si", 0.0, 0.0, 0.387], ["Si", 0.1667, 0.3333, 0.387], ["Si", 0.3333, 0.6667, 0.387], ["Si", 0.3333, 0.1667, 0.387], ["Si", 0.5, 0.5, 0.387], ["Si", 0.6667, 0.8333, 0.387], ["Si", 0.5, 1.0, 0.387], ["Si", 0.6667, 0.3333, 0.387], ["Si", 0.8333, 0.6667, 0.387], ["Si", 0.8333, 0.1667, 0.387], ["C", 0.1667, 0.6667, 0.3729], ["C", 0.3333, 0.0, 0.3729], ["C", 0.1667, 0.1667, 0.3729], ["C", 0.3333, 0.5, 0.3729], ["C", 0.5, 0.8333, 0.3729], ["C", 0.5, 0.3333, 0.3729], ["C", 0.6667, 0.6667, 0.3729], ["C", 0.8333, 0.0, 0.3729], ["C", 0.6667, 0.1667, 0.3729], ["C", 0.8333, 0.5, 0.3729], ["C", 0.0, 0.8333, 0.3729], ["C", 0.0, 0.3333, 0.3729], ["H", 0.1667, 0.6667, 0.349], ["H", 0.3333, 0.0, 0.349], ["H", 0.1667, 0.1667, 0.349], ["H", 0.3333, 0.5, 0.349], ["H", 0.5, 0.8333, 0.349], ["H", 0.5, 0.3333, 0.349], ["H", 0.6667, 0.6667, 0.349], ["H", 0.8333, 0.0, 0.349], ["H", 0.6667, 0.1667, 0.349], ["H", 0.8333, 0.5, 0.349], ["H", 0.0, 0.8333, 0.349], ["H", 0.0, 0.3333, 0.349], ["Si", 0.0028, 0.5061, 0.0004], ["Si", 0.1691, 0.8413, 0.0004], ["Si", 0.9977, 0.0024, 0.0003], ["Si", 0.1674, 0.3422, 0.9985], ["Si", 0.3332, 0.6702, 0.0017], ["Si", 0.3367, 0.1689, 0.0007], ["Si", 0.4987, 0.4981, 0.0016], ["Si", 0.6627, 0.8324, 0.0012], ["Si", 0.4979, 0.0011, 0.0007], ["Si", 0.6679, 0.3372, 0.0019], ["Si", 0.8337, 0.6708, 0.0006], ["Si", 0.8304, 0.1702, 0.9989], ["C", 0.1675, 0.6721, 0.0144], ["C", 0.3343, 0.0036, 0.0152], ["C", 0.1676, 0.1724, 0.0118], ["C", 0.3331, 0.5028, 0.0143], ["C", 0.4988, 0.835, 0.0146], ["C", 0.5005, 0.3339, 0.0157], ["C", 0.6653, 0.6672, 0.0146], ["C", 0.8304, 0.0031, 0.0136], ["C", 0.6662, 0.1684, 0.0139], ["C", 0.8358, 0.5043, 0.0138], ["C", 0.0008, 0.8373, 0.0143], ["C", 0.9985, 0.3352, 0.0132], ["Si", 0.1667, 0.6678, 0.0565], ["Si", 0.3335, 0.0007, 0.0567], ["Si", 0.1669, 0.168, 0.0555], ["Si", 0.333, 0.5002, 0.0564], ["Si", 0.4996, 0.8334, 0.0567], ["Si", 0.4999, 0.333, 0.057], ["Si", 0.6665, 0.6668, 0.0565], ["Si", 0.8328, 0.0008, 0.0561], ["Si", 0.6667, 0.1667, 0.0563], ["Si", 0.8341, 0.501, 0.0563], ["Si", 0.0002, 0.834, 0.0563], ["Si", 0.9996, 0.3332, 0.0559], ["C", 0.1667, 0.5, 0.0701], ["C", 0.3333, 0.8333, 0.0701], ["C", 0.1667, 1.0, 0.0701], ["C", 0.3333, 0.3333, 0.0701], ["C", 0.5, 0.6667, 0.0701], ["C", 0.5, 0.1667, 0.0701], ["C", 0.6667, 0.5, 0.0701], ["C", 0.8333, 0.8333, 0.0701], ["C", 0.6667, 1.0, 0.0701], ["C", 0.8333, 0.3333, 0.0701], ["C", 0.0, 0.6667, 0.0701], ["C", 0.0, 0.1667, 0.0701], ["Si", 0.1667, 0.5, 0.1124], ["Si", 0.3333, 0.8333, 0.1124], ["Si", 0.1667, 1.0, 0.1124], ["Si", 0.3333, 0.3333, 0.1124], ["Si", 0.5, 0.6667, 0.1124], ["Si", 0.5, 0.1667, 0.1124], ["Si", 0.6667, 0.5, 0.1124], ["Si", 0.8333, 0.8333, 0.1124], ["Si", 0.6667, 1.0, 0.1124], ["Si", 0.8333, 0.3333, 0.1124], ["Si", 0.0, 0.6667, 0.1124], ["Si", 0.0, 0.1667, 0.1124], ["C", 0.1667, 0.6667, 0.1265], ["C", 0.3333, 0.0, 0.1265], ["C", 0.1667, 0.1667, 0.1265], ["C", 0.3333, 0.5, 0.1265], ["C", 0.5, 0.8333, 0.1265], ["C", 0.5, 0.3333, 0.1265], ["C", 0.6667, 0.6667, 0.1265], ["C", 0.8333, 0.0, 0.1265], ["C", 0.6667, 0.1667, 0.1265], ["C", 0.8333, 0.5, 0.1265], ["C", 0.0, 0.8333, 0.1265], ["C", 0.0, 0.3333, 0.1265], ["Si", 0.1667, 0.6667, 0.1686], ["Si", 0.3333, 0.0, 0.1686], ["Si", 0.1667, 0.1667, 0.1686], ["Si", 0.3333, 0.5, 0.1686], ["Si", 0.5, 0.8333, 0.1686], ["Si", 0.5, 0.3333, 0.1686], ["Si", 0.6667, 0.6667, 0.1686], ["Si", 0.8333, 0.0, 0.1686], ["Si", 0.6667, 0.1667, 0.1686], ["Si", 0.8333, 0.5, 0.1686], ["Si", 0.0, 0.8333, 0.1686], ["Si", 0.0, 0.3333, 0.1686], ["C", 1.0, 0.5, 0.1826], ["C", 0.1667, 0.8333, 0.1826], ["C", 0.0, 0.0, 0.1826], ["C", 0.1667, 0.3333, 0.1826], ["C", 0.3333, 0.6667, 0.1826], ["C", 0.3333, 0.1667, 0.1826], ["C", 0.5, 0.5, 0.1826], ["C", 0.6667, 0.8333, 0.1826], ["C", 0.5, 1.0, 0.1826], ["C", 0.6667, 0.3333, 0.1826], ["C", 0.8333, 0.6667, 0.1826], ["C", 0.8333, 0.1667, 0.1826], ["Si", 1.0, 0.5, 0.2248], ["Si", 0.1667, 0.8333, 0.2248], ["Si", 0.0, 0.0, 0.2248], ["Si", 0.1667, 0.3333, 0.2248], ["Si", 0.3333, 0.6667, 0.2248], ["Si", 0.3333, 0.1667, 0.2248], ["Si", 0.5, 0.5, 0.2248], ["Si", 0.6667, 0.8333, 0.2248], ["Si", 0.5, 1.0, 0.2248], ["Si", 0.6667, 0.3333, 0.2248], ["Si", 0.8333, 0.6667, 0.2248], ["Si", 0.8333, 0.1667, 0.2248], ["C", 0.1667, 0.6667, 0.2389], ["C", 0.3333, 0.0, 0.2389], ["C", 0.1667, 0.1667, 0.2389], ["C", 0.3333, 0.5, 0.2389], ["C", 0.5, 0.8333, 0.2389], ["C", 0.5, 0.3333, 0.2389], ["C", 0.6667, 0.6667, 0.2389], ["C", 0.8333, 0.0, 0.2389], ["C", 0.6667, 0.1667, 0.2389], ["C", 0.8333, 0.5, 0.2389], ["C", 0.0, 0.8333, 0.2389], ["C", 0.0, 0.3333, 0.2389], ["H", 0.1667, 0.6667, 0.2628], ["H", 0.3333, 0.0, 0.2628], ["H", 0.1667, 0.1667, 0.2628], ["H", 0.3333, 0.5, 0.2628], ["H", 0.5, 0.8333, 0.2628], ["H", 0.5, 0.3333, 0.2628], ["H", 0.6667, 0.6667, 0.2628], ["H", 0.8333, 0.0, 0.2628], ["H", 0.6667, 0.1667, 0.2628], ["H", 0.8333, 0.5, 0.2628], ["H", 0.0, 0.8333, 0.2628], ["H", 0.0, 0.3333, 0.2628], ["O", 0.7157, 0.4205, 0.8616], ["Ti", 0.5213, 0.3383, 0.9443], ["O", 0.5727, 0.4557, 0.9116], ["O", 0.7547, 0.3159, 0.708], ["Ti", 0.5017, 0.825, 0.9339], ["O", 0.0293, 0.5192, 0.9639], ["O", 0.3217, 0.7346, 0.8687], ["Si", 0.7256, 0.5729, 0.8479], ["O", 0.6793, 0.8516, 0.6487], ["O", 0.8365, 0.8368, 0.6966], ["O", 0.2079, 0.232, 0.8048], ["O", 0.0573, 0.8998, 0.8074], ["Si", 0.2425, 0.2376, 0.7685], ["O", 0.1876, 0.8681, 0.9641], ["Ti", 0.8613, 0.3682, 0.8652], ["N", 0.6763, 0.4038, 0.7665], ["O", 0.3148, 0.3211, 0.6947], ["Ti", 0.702, 0.0496, 0.7444], ["O", 0.5777, 0.5701, 0.8591], ["N", 0.1575, 0.3425, 0.6497], ["O", 0.0112, 0.3787, 0.8032], ["O", 0.9773, 0.9922, 0.9642], ["Ti", 0.0652, 0.0675, 0.8189], ["Ti", 0.5614, 0.1985, 0.8789], ["O", 0.79, 0.2304, 0.8368], ["O", 0.6711, 0.9865, 0.9197], ["O", 0.1735, 0.5477, 0.9133], ["Si", 0.5281, 0.2561, 0.7512], ["N", 0.6449, 0.3236, 0.6512], ["O", 0.1812, 0.5083, 0.6988], ["O", 0.3099, 0.6425, 0.6485], ["Si", 0.7581, 0.1531, 0.9281], ["N", 0.5546, 0.8724, 0.7584], ["O", 0.6988, 0.0358, 0.7], ["O", 0.5354, 0.352, 0.7217], ["Ti", 0.5009, 0.3579, 0.6776], ["O", 0.2647, 0.3845, 0.7539], ["O", 0.2878, 0.3244, 0.8928], ["O", 0.4841, 0.6699, 0.9132], ["O", 0.994, 0.1317, 0.6991], ["Si", 0.1113, 0.5322, 0.8196], ["O", 0.0792, 0.6581, 0.8071], ["N", 0.0576, 0.5085, 0.8576], ["O", 0.9191, 0.64, 0.706], ["O", 0.8554, 0.6924, 0.6486], ["O", 0.5289, 0.1009, 0.7473], ["Si", 0.1621, 0.6376, 0.8838], ["Si", 0.8295, 0.6867, 0.6838], ["O", 0.4896, 0.9877, 0.9644], ["Ti", 0.4371, 0.7031, 0.7904], ["O", 0.6684, 0.3446, 0.9652], ["Si", 0.1675, 0.4999, 0.6629], ["Ti", 0.4639, 0.5106, 0.8918], ["O", 0.2747, 0.8994, 0.833], ["O", 0.9876, 0.0253, 0.648], ["O", 0.4887, 0.477, 0.6484], ["O", 0.1706, 0.3793, 0.962], ["Ti", 0.0007, 0.9974, 0.7216], ["O", 0.5102, 0.0209, 0.866], ["Ti", 0.1686, 0.1957, 0.6724], ["Si", 0.2567, 0.1655, 0.8815], ["N", 0.5558, 0.6279, 0.7801], ["Ti", 0.3002, 0.9784, 0.6781], ["O", 0.1825, 0.8527, 0.6487], ["Si", 0.1704, 0.5235, 0.9485], ["Si", 0.872, 0.2175, 0.8067], ["O", 0.5, 0.1708, 0.9179], ["Ti", 0.8309, 0.835, 0.9446], ["Ti", 0.646, 0.1841, 0.6757], ["O", 0.1018, 0.0938, 0.7556], ["O", 0.4896, 0.4695, 0.9657], ["O", 0.7748, 0.6712, 0.7522], ["O", 0.6523, 0.823, 0.9643], ["O", 0.2573, 0.8843, 0.7738], ["O", 0.8052, 0.152, 0.649], ["O", 0.0238, 0.5011, 0.6494], ["O", 0.3801, 0.2141, 0.7688], ["O", 0.2188, 0.0376, 0.9068], ["Ti", 0.3118, 0.5342, 0.7278], ["O", 0.489, 0.0081, 0.65], ["O", 0.4667, 0.1512, 0.6905], ["Ti", 0.38, 0.8841, 0.7457], ["O", 0.3572, 0.1692, 0.9639], ["O", 0.0906, 0.733, 0.8946], ["O", 0.1109, 0.0647, 0.8605], ["O", 0.3118, 0.1652, 0.6486], ["Ti", 0.0141, 0.8504, 0.8826], ["Ti", 0.323, 0.9892, 0.9364], ["N", 0.7929, 0.2717, 0.9018], ["O", 0.2778, 0.578, 0.814], ["O", 0.8323, 0.6836, 0.9644], ["O", 0.9121, 0.0928, 0.8164], ["O", 0.306, 0.6673, 0.7546], ["O", 0.6711, 0.5443, 0.6913], ["O", 0.3179, 0.8715, 0.7082], ["O", 0.4073, 0.2062, 0.8643], ["O", 0.8233, 0.1819, 0.9614], ["O", 0.7363, 0.5773, 0.8125], ["Si", 0.1647, 0.8335, 0.8042], ["O", 0.7874, 0.1734, 0.7759], ["Ti", 0.6514, 0.7543, 0.7435], ["Ti", 0.7531, 0.4734, 0.723], ["Ti", 0.8065, 0.9988, 0.6722], ["O", 0.5005, 0.6476, 0.7178], ["O", 0.1542, 0.0107, 0.6981], ["O", 0.366, 0.8625, 0.9191], ["O", 0.3225, 0.6626, 0.964], ["Si", 0.4042, 0.8745, 0.8463], ["N", 0.8899, 0.8566, 0.9075], ["Si", 0.6758, 0.5569, 0.7788], ["O", 0.8145, 0.9551, 0.7443], ["O", 0.4937, 0.8465, 0.821], ["O", 0.875, 0.7113, 0.8585]]}, "structure_after_r2scan": {"lattice_angstrom": [[9.228, 5.328, 0.0], [-9.228, 5.328, 0.0], [0.0, 0.0, 44.793]], "sites_fractional": [["Si", 0.0023, 0.4995, 0.6126], ["Si", 0.1686, 0.8355, 0.6119], ["Si", 0.9974, 0.0026, 0.6112], ["Si", 0.1641, 0.3319, 0.6109], ["Si", 0.331, 0.6632, 0.6118], ["Si", 0.3306, 0.1659, 0.6111], ["Si", 0.4979, 0.4952, 0.6121], ["Si", 0.6672, 0.8332, 0.6117], ["Si", 0.4968, 0.9993, 0.6128], ["Si", 0.6629, 0.3313, 0.6126], ["Si", 0.8367, 0.669, 0.6119], ["Si", 0.8287, 0.1643, 0.6113], ["C", 0.166, 0.6672, 0.5979], ["C", 0.3333, 0.0009, 0.5975], ["C", 0.1653, 0.1664, 0.5972], ["C", 0.3333, 0.4989, 0.5974], ["C", 0.4984, 0.832, 0.5992], ["C", 0.4981, 0.3311, 0.5973], ["C", 0.6664, 0.6653, 0.5988], ["C", 0.8309, 0.9996, 0.5969], ["C", 0.6638, 0.1653, 0.5979], ["C", 0.8339, 0.4995, 0.5993], ["C", 0.0012, 0.8361, 0.5981], ["C", 0.9964, 0.3313, 0.5977], ["Si", 0.1663, 0.6667, 0.5558], ["Si", 0.3336, 0.0004, 0.5556], ["Si", 0.1665, 0.1667, 0.5554], ["Si", 0.3335, 0.4997, 0.5556], ["Si", 0.4995, 0.833, 0.5562], ["Si", 0.4996, 0.3326, 0.5556], ["Si", 0.6664, 0.6663, 0.5561], ["Si", 0.8329, 1.0, 0.5553], ["Si", 0.6659, 0.1663, 0.5558], ["Si", 0.8336, 0.4996, 0.5563], ["Si", 0.0005, 0.8341, 0.5558], ["Si", 0.999, 0.3328, 0.5557], ["C", 0.1667, 0.5, 0.5416], ["C", 0.3333, 0.8333, 0.5416], ["C", 0.1667, 1.0, 0.5416], ["C", 0.3333, 0.3333, 0.5416], ["C", 0.5, 0.6667, 0.5416], ["C", 0.5, 0.1667, 0.5416], ["C", 0.6667, 0.5, 0.5416], ["C", 0.8333, 0.8333, 0.5416], ["C", 0.6667, 1.0, 0.5416], ["C", 0.8333, 0.3333, 0.5416], ["C", 0.0, 0.6667, 0.5416], ["C", 0.0, 0.1667, 0.5416], ["Si", 0.1667, 0.5, 0.4994], ["Si", 0.3333, 0.8333, 0.4994], ["Si", 0.1667, 1.0, 0.4994], ["Si", 0.3333, 0.3333, 0.4994], ["Si", 0.5, 0.6667, 0.4994], ["Si", 0.5, 0.1667, 0.4994], ["Si", 0.6667, 0.5, 0.4994], ["Si", 0.8333, 0.8333, 0.4994], ["Si", 0.6667, 1.0, 0.4994], ["Si", 0.8333, 0.3333, 0.4994], ["Si", 0.0, 0.6667, 0.4994], ["Si", 0.0, 0.1667, 0.4994], ["C", 0.1667, 0.6667, 0.4853], ["C", 0.3333, 0.0, 0.4853], ["C", 0.1667, 0.1667, 0.4853], ["C", 0.3333, 0.5, 0.4853], ["C", 0.5, 0.8333, 0.4853], ["C", 0.5, 0.3333, 0.4853], ["C", 0.6667, 0.6667, 0.4853], ["C", 0.8333, 0.0, 0.4853], ["C", 0.6667, 0.1667, 0.4853], ["C", 0.8333, 0.5, 0.4853], ["C", 0.0, 0.8333, 0.4853], ["C", 0.0, 0.3333, 0.4853], ["Si", 0.1667, 0.6667, 0.4431], ["Si", 0.3333, 0.0, 0.4431], ["Si", 0.1667, 0.1667, 0.4431], ["Si", 0.3333, 0.5, 0.4431], ["Si", 0.5, 0.8333, 0.4431], ["Si", 0.5, 0.3333, 0.4431], ["Si", 0.6667, 0.6667, 0.4431], ["Si", 0.8333, 0.0, 0.4431], ["Si", 0.6667, 0.1667, 0.4431], ["Si", 0.8333, 0.5, 0.4431], ["Si", 0.0, 0.8333, 0.4431], ["Si", 0.0, 0.3333, 0.4431], ["C", 1.0, 0.5, 0.4292], ["C", 0.1667, 0.8333, 0.4292], ["C", 0.0, 0.0, 0.4292], ["C", 0.1667, 0.3333, 0.4292], ["C", 0.3333, 0.6667, 0.4292], ["C", 0.3333, 0.1667, 0.4292], ["C", 0.5, 0.5, 0.4292], ["C", 0.6667, 0.8333, 0.4292], ["C", 0.5, 1.0, 0.4292], ["C", 0.6667, 0.3333, 0.4292], ["C", 0.8333, 0.6667, 0.4292], ["C", 0.8333, 0.1667, 0.4292], ["Si", 1.0, 0.5, 0.387], ["Si", 0.1667, 0.8333, 0.387], ["Si", 0.0, 0.0, 0.387], ["Si", 0.1667, 0.3333, 0.387], ["Si", 0.3333, 0.6667, 0.387], ["Si", 0.3333, 0.1667, 0.387], ["Si", 0.5, 0.5, 0.387], ["Si", 0.6667, 0.8333, 0.387], ["Si", 0.5, 1.0, 0.387], ["Si", 0.6667, 0.3333, 0.387], ["Si", 0.8333, 0.6667, 0.387], ["Si", 0.8333, 0.1667, 0.387], ["C", 0.1667, 0.6667, 0.3729], ["C", 0.3333, 0.0, 0.3729], ["C", 0.1667, 0.1667, 0.3729], ["C", 0.3333, 0.5, 0.3729], ["C", 0.5, 0.8333, 0.3729], ["C", 0.5, 0.3333, 0.3729], ["C", 0.6667, 0.6667, 0.3729], ["C", 0.8333, 0.0, 0.3729], ["C", 0.6667, 0.1667, 0.3729], ["C", 0.8333, 0.5, 0.3729], ["C", 0.0, 0.8333, 0.3729], ["C", 0.0, 0.3333, 0.3729], ["H", 0.1667, 0.6667, 0.349], ["H", 0.3333, 0.0, 0.349], ["H", 0.1667, 0.1667, 0.349], ["H", 0.3333, 0.5, 0.349], ["H", 0.5, 0.8333, 0.349], ["H", 0.5, 0.3333, 0.349], ["H", 0.6667, 0.6667, 0.349], ["H", 0.8333, 0.0, 0.349], ["H", 0.6667, 0.1667, 0.349], ["H", 0.8333, 0.5, 0.349], ["H", 0.0, 0.8333, 0.349], ["H", 0.0, 0.3333, 0.349], ["Si", 0.0038, 0.5032, 0.9998], ["Si", 0.1697, 0.838, 0.9999], ["Si", 0.9983, 0.9995, 0.9996], ["Si", 0.1679, 0.3385, 0.9984], ["Si", 0.3341, 0.6671, 0.0013], ["Si", 0.3372, 0.1658, 0.0002], ["Si", 0.4995, 0.4951, 0.0007], ["Si", 0.6633, 0.829, 0.0008], ["Si", 0.4988, 0.9984, 0.0001], ["Si", 0.6693, 0.3346, 0.0014], ["Si", 0.8345, 0.6682, 0.0002], ["Si", 0.8312, 0.1668, 0.9988], ["C", 0.1684, 0.6695, 0.0141], ["C", 0.3349, 0.0008, 0.0148], ["C", 0.1681, 0.1694, 0.0115], ["C", 0.3342, 0.5002, 0.014], ["C", 0.4996, 0.8325, 0.0142], ["C", 0.5012, 0.3315, 0.0153], ["C", 0.6659, 0.6642, 0.0143], ["C", 0.8312, 0.0003, 0.0133], ["C", 0.6669, 0.166, 0.0136], ["C", 0.837, 0.5021, 0.0135], ["C", 0.0016, 0.8349, 0.014], ["C", 0.999, 0.3325, 0.013], ["Si", 0.1668, 0.6674, 0.0562], ["Si", 0.3336, 0.0002, 0.0564], ["Si", 0.1669, 0.1674, 0.0554], ["Si", 0.3334, 0.4998, 0.0562], ["Si", 0.4997, 0.8329, 0.0565], ["Si", 0.5, 0.3326, 0.0567], ["Si", 0.6663, 0.666, 0.0563], ["Si", 0.8328, 0.0002, 0.0559], ["Si", 0.6666, 0.1662, 0.0561], ["Si", 0.8344, 0.5006, 0.0561], ["Si", 0.0004, 0.8336, 0.0561], ["Si", 0.9995, 0.3327, 0.0557], ["C", 0.1667, 0.5, 0.0701], ["C", 0.3333, 0.8333, 0.0701], ["C", 0.1667, 1.0, 0.0701], ["C", 0.3333, 0.3333, 0.0701], ["C", 0.5, 0.6667, 0.0701], ["C", 0.5, 0.1667, 0.0701], ["C", 0.6667, 0.5, 0.0701], ["C", 0.8333, 0.8333, 0.0701], ["C", 0.6667, 1.0, 0.0701], ["C", 0.8333, 0.3333, 0.0701], ["C", 0.0, 0.6667, 0.0701], ["C", 0.0, 0.1667, 0.0701], ["Si", 0.1667, 0.5, 0.1124], ["Si", 0.3333, 0.8333, 0.1124], ["Si", 0.1667, 1.0, 0.1124], ["Si", 0.3333, 0.3333, 0.1124], ["Si", 0.5, 0.6667, 0.1124], ["Si", 0.5, 0.1667, 0.1124], ["Si", 0.6667, 0.5, 0.1124], ["Si", 0.8333, 0.8333, 0.1124], ["Si", 0.6667, 1.0, 0.1124], ["Si", 0.8333, 0.3333, 0.1124], ["Si", 0.0, 0.6667, 0.1124], ["Si", 0.0, 0.1667, 0.1124], ["C", 0.1667, 0.6667, 0.1265], ["C", 0.3333, 0.0, 0.1265], ["C", 0.1667, 0.1667, 0.1265], ["C", 0.3333, 0.5, 0.1265], ["C", 0.5, 0.8333, 0.1265], ["C", 0.5, 0.3333, 0.1265], ["C", 0.6667, 0.6667, 0.1265], ["C", 0.8333, 0.0, 0.1265], ["C", 0.6667, 0.1667, 0.1265], ["C", 0.8333, 0.5, 0.1265], ["C", 0.0, 0.8333, 0.1265], ["C", 0.0, 0.3333, 0.1265], ["Si", 0.1667, 0.6667, 0.1686], ["Si", 0.3333, 0.0, 0.1686], ["Si", 0.1667, 0.1667, 0.1686], ["Si", 0.3333, 0.5, 0.1686], ["Si", 0.5, 0.8333, 0.1686], ["Si", 0.5, 0.3333, 0.1686], ["Si", 0.6667, 0.6667, 0.1686], ["Si", 0.8333, 0.0, 0.1686], ["Si", 0.6667, 0.1667, 0.1686], ["Si", 0.8333, 0.5, 0.1686], ["Si", 0.0, 0.8333, 0.1686], ["Si", 0.0, 0.3333, 0.1686], ["C", 1.0, 0.5, 0.1826], ["C", 0.1667, 0.8333, 0.1826], ["C", 0.0, 0.0, 0.1826], ["C", 0.1667, 0.3333, 0.1826], ["C", 0.3333, 0.6667, 0.1826], ["C", 0.3333, 0.1667, 0.1826], ["C", 0.5, 0.5, 0.1826], ["C", 0.6667, 0.8333, 0.1826], ["C", 0.5, 1.0, 0.1826], ["C", 0.6667, 0.3333, 0.1826], ["C", 0.8333, 0.6667, 0.1826], ["C", 0.8333, 0.1667, 0.1826], ["Si", 1.0, 0.5, 0.2248], ["Si", 0.1667, 0.8333, 0.2248], ["Si", 0.0, 0.0, 0.2248], ["Si", 0.1667, 0.3333, 0.2248], ["Si", 0.3333, 0.6667, 0.2248], ["Si", 0.3333, 0.1667, 0.2248], ["Si", 0.5, 0.5, 0.2248], ["Si", 0.6667, 0.8333, 0.2248], ["Si", 0.5, 1.0, 0.2248], ["Si", 0.6667, 0.3333, 0.2248], ["Si", 0.8333, 0.6667, 0.2248], ["Si", 0.8333, 0.1667, 0.2248], ["C", 0.1667, 0.6667, 0.2389], ["C", 0.3333, 0.0, 0.2389], ["C", 0.1667, 0.1667, 0.2389], ["C", 0.3333, 0.5, 0.2389], ["C", 0.5, 0.8333, 0.2389], ["C", 0.5, 0.3333, 0.2389], ["C", 0.6667, 0.6667, 0.2389], ["C", 0.8333, 0.0, 0.2389], ["C", 0.6667, 0.1667, 0.2389], ["C", 0.8333, 0.5, 0.2389], ["C", 0.0, 0.8333, 0.2389], ["C", 0.0, 0.3333, 0.2389], ["H", 0.1667, 0.6667, 0.2628], ["H", 0.3333, 0.0, 0.2628], ["H", 0.1667, 0.1667, 0.2628], ["H", 0.3333, 0.5, 0.2628], ["H", 0.5, 0.8333, 0.2628], ["H", 0.5, 0.3333, 0.2628], ["H", 0.6667, 0.6667, 0.2628], ["H", 0.8333, 0.0, 0.2628], ["H", 0.6667, 0.1667, 0.2628], ["H", 0.8333, 0.5, 0.2628], ["H", 0.0, 0.8333, 0.2628], ["H", 0.0, 0.3333, 0.2628], ["O", 0.7204, 0.4015, 0.8605], ["Ti", 0.5231, 0.331, 0.9442], ["O", 0.5761, 0.4412, 0.9104], ["O", 0.7651, 0.3129, 0.7063], ["Ti", 0.504, 0.8108, 0.9333], ["O", 0.0322, 0.5146, 0.9633], ["O", 0.3314, 0.7188, 0.8681], ["Si", 0.7297, 0.5539, 0.8475], ["O", 0.6858, 0.85, 0.6483], ["O", 0.8496, 0.8316, 0.6949], ["O", 0.2242, 0.2129, 0.8043], ["O", 0.0663, 0.8801, 0.8068], ["Si", 0.2478, 0.2178, 0.7676], ["O", 0.1879, 0.8602, 0.9636], ["Ti", 0.8695, 0.3529, 0.8646], ["N", 0.6788, 0.383, 0.7661], ["O", 0.3224, 0.3235, 0.6947], ["Ti", 0.7062, 0.0328, 0.7442], ["O", 0.5804, 0.551, 0.8581], ["N", 0.1618, 0.3391, 0.6493], ["O", 0.0237, 0.3615, 0.8021], ["O", 0.9794, 0.9888, 0.9634], ["Ti", 0.0768, 0.0498, 0.8178], ["Ti", 0.5663, 0.1828, 0.8792], ["O", 0.8035, 0.2167, 0.8361], ["O", 0.6753, 0.9735, 0.9195], ["O", 0.178, 0.5353, 0.9129], ["Si", 0.5349, 0.2381, 0.7494], ["N", 0.6467, 0.3173, 0.6507], ["O", 0.1904, 0.5024, 0.6986], ["O", 0.3122, 0.6395, 0.6481], ["Si", 0.7591, 0.1406, 0.928], ["N", 0.5594, 0.853, 0.7578], ["O", 0.7073, 0.0306, 0.6998], ["O", 0.5463, 0.345, 0.721], ["Ti", 0.5104, 0.3561, 0.677], ["O", 0.2703, 0.3653, 0.7533], ["O", 0.2938, 0.3114, 0.8907], ["O", 0.4916, 0.66, 0.9123], ["O", 0.0035, 0.1254, 0.6993], ["Si", 0.1209, 0.515, 0.8187], ["O", 0.0875, 0.639, 0.8057], ["N", 0.0668, 0.4933, 0.8567], ["O", 0.9286, 0.6322, 0.705], ["O", 0.8601, 0.6848, 0.6477], ["O", 0.5397, 0.0846, 0.7453], ["Si", 0.1707, 0.6245, 0.8829], ["Si", 0.8396, 0.6797, 0.683], ["O", 0.4916, 0.9838, 0.9639], ["Ti", 0.4477, 0.6886, 0.7899], ["O", 0.6715, 0.3405, 0.9647], ["Si", 0.1721, 0.4964, 0.6628], ["Ti", 0.4676, 0.4974, 0.8908], ["O", 0.2876, 0.8816, 0.8315], ["O", 0.9928, 0.0261, 0.6475], ["O", 0.4956, 0.4746, 0.6481], ["O", 0.1717, 0.3722, 0.9618], ["Ti", 0.0103, 0.9871, 0.7205], ["O", 0.5202, 0.0073, 0.8653], ["Ti", 0.1763, 0.196, 0.6724], ["Si", 0.2635, 0.1505, 0.8807], ["N", 0.5629, 0.61, 0.7795], ["Ti", 0.3107, 0.9715, 0.6773], ["O", 0.1863, 0.8503, 0.6483], ["Si", 0.1724, 0.5161, 0.9483], ["Si", 0.8839, 0.2013, 0.806], ["O", 0.5054, 0.1597, 0.918], ["Ti", 0.8347, 0.83, 0.9443], ["Ti", 0.6534, 0.1799, 0.6753], ["O", 0.1004, 0.075, 0.7564], ["O", 0.4921, 0.4654, 0.9647], ["O", 0.7776, 0.6479, 0.7515], ["O", 0.6524, 0.8146, 0.9639], ["O", 0.2628, 0.8655, 0.7724], ["O", 0.808, 0.1477, 0.6486], ["O", 0.0283, 0.4974, 0.6491], ["O", 0.3793, 0.1862, 0.7644], ["O", 0.2267, 0.0265, 0.9067], ["Ti", 0.3209, 0.5155, 0.7267], ["O", 0.4894, 0.0029, 0.6495], ["O", 0.4739, 0.1459, 0.6903], ["Ti", 0.3828, 0.8606, 0.7444], ["O", 0.3585, 0.1643, 0.9633], ["O", 0.0994, 0.7213, 0.8926], ["O", 0.1184, 0.047, 0.8598], ["O", 0.3164, 0.1635, 0.6484], ["Ti", 0.0177, 0.8346, 0.8819], ["Ti", 0.3288, 0.9794, 0.9366], ["N", 0.7926, 0.2541, 0.9005], ["O", 0.2874, 0.5622, 0.813], ["O", 0.8339, 0.6788, 0.9639], ["O", 0.9244, 0.0767, 0.815], ["O", 0.3141, 0.6496, 0.7534], ["O", 0.681, 0.5387, 0.6908], ["O", 0.3278, 0.8597, 0.7066], ["O", 0.4129, 0.1885, 0.8633], ["O", 0.8239, 0.1729, 0.9612], ["O", 0.7428, 0.5588, 0.8122], ["Si", 0.1743, 0.8146, 0.8034], ["O", 0.796, 0.157, 0.7755], ["Ti", 0.6586, 0.7369, 0.7434], ["Ti", 0.7618, 0.4667, 0.7228], ["Ti", 0.8152, 0.9949, 0.6717], ["O", 0.5105, 0.6328, 0.7171], ["O", 0.1641, 0.0056, 0.6978], ["O", 0.37, 0.8521, 0.9186], ["O", 0.3249, 0.6567, 0.9633], ["Si", 0.4165, 0.8592, 0.8458], ["N", 0.8965, 0.8427, 0.9074], ["Si", 0.68, 0.5355, 0.7787], ["O", 0.8162, 0.9354, 0.7428], ["O", 0.5074, 0.8306, 0.8209], ["O", 0.877, 0.6943, 0.8584]]}, "definitions": "The barrier for holes is the channel's valence edge less the insulator's, and that for electrons is the insulator's conduction edge less the channel's. By our own rule, the glass's valence edge passes over one filled level for every 20 anions, which in oxides usually puts it 0.2 to 0.7 eV under the highest, and with nitrogen can put it further. Its conduction edge passes over up to as many empty levels that are spread over fewer than ten atoms.", "run_times": ["r²SCAN and HSE06 on the channel's crystal (8 atoms): 8 s on 16 vCPUs (Intel Xeon).", "melt, quench and vibrations of the glass with PET-MAD, 6 runs (110 atoms): 905 to 2,408 s each on 4 vCPUs (AMD EPYC, Intel Xeon).", "r²SCAN relaxation of the glass in the DFT code, 6 runs (110 atoms): 207 to 624 s each on 16 vCPUs (AMD EPYC, Intel Xeon).", "levels of the glass in the DFT code, once with HSE06 and twice with dielectric-dependent PBE0, 6 runs (110 atoms): 294 to 1,551 s each on 16 vCPUs (AMD EPYC, Intel Xeon).", "melt and quench of the insulator on the channel with PET-MAD, 10 runs (281 atoms): 583 to 1,686 s each on 16 vCPUs (AMD EPYC, Intel Xeon).", "r²SCAN relaxation of the stack in the DFT code, 10 runs (377 atoms): 145 to 398 s each on 16 vCPUs (AMD EPYC, Intel Xeon)."]}